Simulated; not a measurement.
{"formula": "HgAl2Te4", "space_group": "I-4", "property": "surface energy and band edges", "of": {"face": "(1 0 1)", "terminations": ["Te, with Hg at 0.75 Å beneath it as cut", "Te, with Al at 0.59 Å beneath it as cut"]}, "method": {"name": "r²SCAN+rVV10 on a slab", "program": "dft"}, "notes": ["The cut breaks 2.4 Al–Te (2.63 Å) and 2.4 Hg–Te (2.83 Å) bonds per nm², for the two new faces together.", "The slab's two sides differ, so its energy and stress are their means, and any pair of numbers is in the order of the terminations.", "The slab is bare and stoichiometric. A learned potential (PET-OMat) chose its cut.", "The values leave out spin–orbit coupling.", "The remaining notes are on the crystal's structure and ground state.", "The gap in r²SCAN+rVV10 is typically 20 to 30% too narrow, by our tests.", "With spin–orbit coupling a gap in r²SCAN+rVV10 is usually too narrow, so it needn't be nearer the real one than the gap without."], "caution": "Some of these results are doubtful; see the notes after them.", "values": {"mean_surface_energy_J_per_m2": null, "ionisation_energy_eV": null, "electron_affinity_eV": null}, "structure": {"cell": {"a": 6.176, "c": 11.795}, "sites": [["Hg", "2a", 0, 0, 0], ["Al", "2b", 0, 0, 0.5], ["Al", "2c", 0, 0.5, 0.25], ["Te", "8g", 0.2243, 0.2465, 0.6386]], "relaxed_in": "r²SCAN+rVV10", "starting_structure": "a calculated one from the Materials Project", "slab": {"atoms": 28, "thickness_A": 21.9, "surface_cell": {"a": 6.18, "b": 7.34, "gamma": 114.9}}}, "ground_state": {"method": "r²SCAN+rVV10", "program": "dft", "energy_above_hull_meV_per_atom": 0, "magnetic_order": "none"}, "notes_on_the_results": {"notes": ["As cut, the slab has an electric field inside, from a polar cut or from charge that passes between its sides, and it wasn't relaxed. Another termination of this face needn't have one. Such a field tilts a slab's levels, and makes its energy depend on its thickness. So its figures are unreliable, and none is given as a value."], "on_the_method": {"known_error": "None applies, since it gives no value."}}, "run_times": {"this_property": ["The learned potential PET-OMat, first guess at the structure, which DFT may not use (7 atoms): 13 s on 4 vCPUs (Intel Xeon).", "The learned potential PET-OMat, screening and relaxations of candidate slabs, 4 runs (at most 128 atoms): from 52 s (1 face) to 4.8 min (13 faces) on 16 vCPUs (AMD EPYC), summing to 8.6 min.", "r²SCAN+rVV10 single point, 11 runs: from 8 s (7 atoms, 60 k-points) to 8.5 min (14 atoms, 539 k-points) on 4 vCPUs, summing to 19 min.", "r²SCAN+rVV10 single point, 15 runs: from 11 s (14 atoms, 36 k-points) to 6.2 min (84 atoms, 32 k-points, cell with vacuum) on 16 vCPUs, summing to 26 min.", "r²SCAN+rVV10 single point (28 atoms, 72 k-points, cell with vacuum): 7 s on one H100 GPU.", "r²SCAN+rVV10 single point, 2 runs (7 atoms): 4 s (64 k-points) and 71 s (960 k-points) on 4 vCPUs.", "r²SCAN+rVV10 relaxation in a fixed cell, 7 runs (cell with vacuum): from 29 s (28 atoms, 6 k-points, 5 steps) to 6.5 min (84 atoms, 15 k-points, 8 steps) on 16 vCPUs (AMD EPYC), summing to 17 min.", "HSE06 single point with band energies (7 atoms, 4×4×4 k-mesh, bands at 2 k-points): 25 s on 16 vCPUs (AMD EPYC).", "r²SCAN+rVV10 single point with band energies, 2 runs (7 atoms, bands at 1 k-point): 3 s (32 k-points) and 7 s (4×4×4 k-mesh) on 4 vCPUs (AMD EPYC).", "r²SCAN+rVV10 single point with band energies, 2 runs (cell with vacuum): 69 s (42 atoms, 8 k-points, bands at 14 k-points) and 1.9 min (56 atoms, 16 k-points, bands at 20 k-points) on 16 vCPUs (AMD EPYC).", "HSE06 single point, 3 runs (cell with vacuum): from 47 s (28 atoms, 4 k-points) to 8.4 min (56 atoms, 6 k-points) on 16 vCPUs (AMD EPYC), summing to 11 min.", "Together these used 19 vCPU-hours and 7 s of an H100.", "These runs were for 6 cuts of its faces together."]}}